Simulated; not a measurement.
{"formula": "TlGaTe2", "space_group": "I4/mcm", "property": "sound speeds, the Debye temperature, and rough estimates of the thermal conductivity", "method": {"name": "Christoffel's equation for sound, starting from the crystal as relaxed in vdW-DF2", "program": "VASP 6.6.1", "run_in": "vdW-DF2", "by_quantity": ["Debye temperature, longitudinal speed of sound, transverse speed of sound: vdW-DF2, from the elastic constants"], "in_general": "The elastic constants, from strained cells in the ground state's own method, give the speeds and the Debye temperature. Cahill's model gives the conductivity of a glass, and Slack's formula a rough one for the crystal, with no scattering calculated and the anharmonicity guessed from Poisson's ratio. In our test on 51 measured crystals, with r²SCAN's elastic constants, Slack's was typically off by a factor of 2.6, either way. The ground state's own program gives the stresses. Our own scripts fit the elastic constants to them, and apply the published formulas."}, "notes": ["Its strongest bonds join up in one direction at most, so the forces between its chains, molecules, ions or lone atoms set most of its speeds. Vibrations, which are left out, would soften those forces."], "structure": {"cell": {"a": 8.974, "c": 7.221}, "sites": [["Tl", "4a", 0, 0, 0.25], ["Ga", "4b", 0, 0.5, 0.25], ["Te", "8h", 0.1657, 0.6657, 0]], "relaxed_in": "vdW-DF2", "starting_structure": "a measured one from the Crystallography Open Database"}, "values": {"longitudinal_sound_speed_of_a_polycrystal_in_km/s": 2.33, "shear_sound_speed_of_a_polycrystal_in_km/s": 1.26, "Debye_mean_of_the_sound_speeds_in_km/s": 1.38, "highest_sound_speed_in_any_direction_in_km/s": 2.88, "lowest_sound_speed_in_any_direction_in_km/s": 1.01, "acoustic_impedance_of_a_polycrystal_in_MRayl": 14.1, "Debye_temperature_from_the_elastic_constants_in_K": 124, "least_lattice_thermal_conductivity_at_300_K_by_Cahill's_model_in_W/(m_K)": 0.24, "lattice_thermal_conductivity_at_300_K_by_Slack's_formula_in_W/(m_K)": 0.7}, "notes_on_the_results": {"notes": ["Sound, from the elastic constants by VASP's vdW-DF2: in a polycrystal 2.33 km/s lengthwise and 1.26 in shear, from a bulk modulus of 20.1 GPa, a shear modulus of 9.5 GPa and a density of 6.04 g/cm³. Its acoustic impedance is 14.1 MRayl.", "The three waves' speeds in km/s are 2.17, 1.24 and 1.22 along a; 2.88, 1.22 and 1.22 along c. Over all directions they range from 1.01 to 2.88.", "Debye temperature: 124 K, from a mean speed of 1.38 km/s, which is over the single crystal's directions and weights the slowest waves most.", "Cahill's model gives 0.24 W/(m K) at 300 K for the conductivity that its lattice would have as a glass, which is roughly the least that it could have.", "Slack's formula gives 0.72 W/(m K) at 300 K, for 8 atoms in the primitive cell and a Grüneisen parameter of 1.74, which is only guessed from Poisson's ratio, 0.29. No scattering of phonons was calculated."]}, "run_times": {"this_calculation": ["The learned potential PET-OMat, finite-difference Hessian to precondition DFT's relaxation, 5 runs (8 atoms): 9 to 10 s each on 4 vCPUs (AMD EPYC), summing to 48 s.", "VASP, vdW-DF2 relaxation in a fixed cell for the elastic constants, 5 runs (8 atoms, 192 k-points): from 99 s (2 steps) to 12 min (5 steps) on 16 vCPUs, summing to 29 min.", "VASP, vdW-DF2 single point for the elastic constants (8 atoms, 192 k-points): 86 s on 16 vCPUs (AMD EPYC).", "Together these used 8.1 vCPU-hours."]}}